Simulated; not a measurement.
{"formula": "Gd2V2O7", "space_group": "C2", "property": "relaxed structure and formation energy", "method": {"name": "r²SCAN+U (U = 1 eV on V)", "program": "dft", "known_error": "On oxides and halides with a U in our tests, it missed measured formation enthalpies by 0.03 eV per atom and volumes by 1% on average. Its competing phases and elements may have used any of our builds. Put on one zero, their energies agreed within 0.13 meV per atom in nine of ten, but about one magnetic run in fifty ended in another state."}, "notes": ["A learned potential took the relaxation's first steps, and DFT finished it. No distortion of lower symmetry was looked for, except any that an order of spins or orbitals brings, so the crystal may be unstable against one.", "The hull is built from a list of measured and predicted phases of these elements, in the same method. Most of those were relaxed by a learned potential and then loosely by DFT, which in a few left the potential's cell as it was.", "The energies of the metals with a U, and of O₂, F₂ and Cl₂, each have a shift that is fitted to measured formation enthalpies.", "A label such as Gd1 counts that element's sites, in the structure's order.", "The crystal's structure is within 0.1 Å of space group C2/m.", "The formation energy is relative to ferromagnetic hcp Gd, V's fitted energy and O₂'s fitted energy.", "In our tests on oxides, the gap in r²SCAN with a U missed measured ones by 0.5 eV on average, and was about as often too wide as too narrow.", "r²SCAN+U can choose the wrong magnetic order, or give one to a crystal that really has none.", "With a U, an order of the d orbitals can distort a crystal far more than it really does."], "caution": "Some of these results are doubtful; see the notes after them.", "values": {"formation_energy_eV_per_atom": -3.091, "energy_above_hull_meV_per_atom": 114, "band_gap_eV": 0.75, "gap_is_direct": false, "least_direct_gap_eV": 0.89, "density_g_per_cm3": 5.36, "volume_Å3_per_atom": 14.89, "magnetic_order": "ferrimagnetic", "kind_of_order_is_decided_in_this_method": false, "net_moment_μB_per_formula_unit": 2.0, "dimensions_of_bonding": 3, "is_polar": false, "nearest_neighbours_Å": {"V–O": 1.78, "Gd–O": 2.26}, "neighbours": {"Gd1 and Gd2": "6 O at 2.26 to 2.34 Å", "V": "4 O (2 at 1.78, 1 at 1.80 and 1 at 1.81 Å) [VO₄ tetrahedron, angles 104 to 117°]", "O1": "2 V at 1.78 Å (179° apart)", "O2, O3 and O4": "1 V at 1.78 to 1.81 Å and 2 Gd at 2.26 to 2.34 Å"}, "shortest_distances_of_other_pairs_Å": {"Gd–V": 3.52, "V–V": 3.57, "Gd–Gd": 3.62}, "lowest_mixture_of_other_formulas": [{"formula": "GdVO4", "space_group": "I4_1/amd", "share_of_atoms": 0.545, "formation_energy_eV_per_atom": -3.179, "structure_is_from": "the Materials Project"}, {"formula": "GdVO3", "space_group": "Pnma", "share_of_atoms": 0.455, "formation_energy_eV_per_atom": -3.236, "structure_is_from": "the Materials Project"}], "energy_above_that_mixture_meV_per_atom": 114}, "structure": {"cell": {"a": 6.91, "b": 9.417, "c": 5.131, "beta": 101.19}, "sites": [["Gd", "2a", 0, 0, 0], ["Gd", "2a", 0, 0.3843, 0], ["V", "4c", 0.236, 0.6909, 0.4077], ["O", "2b", 0, 0.6897, 0.5], ["O", "4c", 0.0931, 0.1941, 0.2782], ["O", "4c", 0.2339, 0.5359, 0.2084], ["O", "4c", 0.236, 0.8526, 0.2179]], "relaxed_in": "r²SCAN+U (U = 1 eV on V)", "before_relaxation": {"source": "a calculated one from the Alexandria database", "space_group": "C2/m", "cell": {"a": 6.811, "b": 9.641, "c": 5.256, "beta": 101.02}, "sites": [["Gd", "4g", 0, 0.3117, 0], ["V", "4i", 0.2408, 0, 0.4014], ["O", "2c", 0, 0, 0.5], ["O", "4i", 0.4175, 0, 0.7194], ["O", "8j", 0.2292, 0.1593, 0.2082]]}}, "notes_on_the_results": {"notes": ["The crystal's relaxation began in space group C2/m with 11 atoms in the primitive cell, and didn't keep that symmetry.", "Through its 6 O, each Gd shares edges with 3 Gd, and corners with 6 V. Through its 4 O, V shares corners with 6 Gd and 1 V (V–O–V 179°).", "Another structure of this formula, one from the Materials Project in space group Fd-3m, lies 53 meV per atom below the crystal. That structure has a formation energy of −3.144 eV per atom and 11.7 Å³ per atom, and is listed with 22 atoms in its primitive cell. On its own mesh of k-points, that structure's gap is 0.4 eV in r²SCAN+U (a full calculation may find another magnetic order, and a gap that differs by about 1 eV).", "The magnetic order is undecided, since the lowest states are too close to rank with confidence.", "The gap depends on the order: in r²SCAN+U and on the same k-points, another state, with opposed spins and no net moment, has a gap that is 0.16 eV wider.", "Occupations of the d shells' natural orbitals, out of 1 for each spin, with U = 1 eV on V: V, majority 0.87, 0.41, 0.30, 0.29, 0.26 and minority 0.27, 0.26, 0.25, 0.18, 0.15.", "The electrons with a U may settle in several states, and this is the lowest that a search found in this cell. The orbitals with a U have less symmetry than the starting structure, and the atoms were free to follow.", "The band gap is indirect, from the zone-boundary point k = (0, 1, 0.5) to the zone-boundary point k = (0.5, 0.5, 0). Both edges of the gap belong to the majority spin. The least direct gap within one spin lies at a point near k = (0.82, 0, −0.39). Here k is in the reciprocal axes of the conventional cell."]}, "run_times": {"relaxation_and_ground_state": ["The learned potential PET-OMat, first guess at the structure, which DFT may not use (11 atoms): 9 s on 4 vCPUs (AMD EPYC).", "r²SCAN+U single point, 17 runs (11 atoms, spin-polarised): from 11 s (36 k-points, light settings) to 2.8 min (60 k-points) on 4 vCPUs (AMD EPYC), summing to 11 min.", "r²SCAN+U single point, 18 runs (spin-polarised): from 14 s (22 atoms, 60 k-points, light settings) to 50 s (44 atoms, 40 k-points, light settings) on 16 vCPUs (AMD EPYC), summing to 5.9 min.", "r²SCAN+U search for the lowest filling of the orbitals, 3 runs (11 atoms, 3×3×3 k-mesh, spin-polarised, light settings): 28 s to 4.8 min each on 4 vCPUs (AMD EPYC), summing to 7.7 min.", "r²SCAN+U relaxation, 5 runs (spin-polarised): from 15 s (11 atoms, 120 k-points, 2 steps) to 1.8 min (22 atoms, 120 k-points, 5 steps) on 16 vCPUs (AMD EPYC), summing to 3.6 min.", "r²SCAN+U single point with band energies, 3 runs (11 atoms, 240 k-points, spin-polarised): from 20 s (bands at 20 k-points) to 46 s (bands at 225 k-points) on 16 vCPUs (AMD EPYC), summing to 87 s.", "Together these used 4.2 vCPU-hours."]}}